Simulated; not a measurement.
{"formula": "Mg6Bi2PN", "space_group": "Fm-3m", "property": "spin–orbit splittings at the band edges", "method": {"name": "r²SCAN with spin–orbit coupling", "program": "dft", "known_error": "In our tests on 11 semiconductors with no atom heavier than tellurium, r²SCAN's split-off energies were typically 5% under the measured ones (in Carrier and Wei, arXiv:cond-mat/0403409), while its gaps are usually too narrow, and its spin splittings have had only one test against measurement (Sakano et al., arXiv:1205.3005)."}, "notes": ["The bands, and so the gap, were made self-consistent with spin–orbit coupling, with no atom moved.", "The crystal has an inversion, which with time reversal keeps every level twofold, so no band's spins are split.", "The remaining notes are on the crystal's structure and ground state.", "The ground state's two gaps alone don't show whether spin–orbit coupling has inverted the bands.", "Without spin–orbit coupling, the gap in r²SCAN of a compound of Pb, Bi or Po can be far wider than the real one, as it is in PbTe and Bi₂Te₃.", "With spin–orbit coupling a gap in r²SCAN is usually too narrow, unless the bands are inverted, so it needn't be nearer the real one than the gap without."], "caution": "Some of these results are doubtful; see the notes after them.", "structure": {"cell": {"a": 9.273}, "sites": [["Mg", "24e", 0.27, 0, 0], ["Bi", "8c", 0.25, 0.25, 0.25], ["P", "4a", 0, 0, 0], ["N", "4b", 0.5, 0.5, 0.5]], "relaxed_in": "r²SCAN", "starting_structure": "a calculated one from the Materials Project"}, "values": {"r²SCAN_gap_without_the_coupling_eV": 0.92, "r²SCAN_gap_with_the_coupling_eV": 0.55, "valence_top_at": "Γ", "conduction_bottom_at": "Γ", "valence_split_off_energy_eV": 1.39, "valence_spin_splitting_meV": 0, "valence_spin_splitting_coefficient_α_eV_Å": 0, "conduction_spin_splitting_meV": 0, "conduction_spin_splitting_coefficient_α_eV_Å": 0}, "ground_state": {"method": "r²SCAN", "program": "dft", "energy_above_hull_meV_per_atom": 35, "magnetic_order": "none"}, "notes_on_the_results": {"notes": ["In so narrow a gap the coupling may have inverted the bands, which this calculation doesn't check.", "Without the coupling, the valence edge at Γ is a threefold level. With it, the edge there is fourfold, counting spins, and a twofold level lies 1.39 eV lower, which is the split-off energy.", "Without the coupling, the conduction edge isn't a threefold level that lies clear of the other bands, so it gets no split-off energy."]}, "run_times": {"this_property": ["r²SCAN+SOC single point with band energies (10 atoms, 4×4×4 k-mesh, with a search for the band edges over many further k-points): 8 s on 16 vCPUs (AMD EPYC)."]}}